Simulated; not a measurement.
{"formula": "InTaO4", "space_group": "P2/c", "property": "the elastic constants, and the bulk, shear and Young's moduli", "method": {"name": "small strains, starting from the crystal as relaxed in optB86b-vdW", "program": "VASP 6.6.1", "run_in": "optB86b-vdW", "as_run": ["VASP strained the relaxed crystal, in optB86b-vdW."], "in_general": "The cell is strained slightly along each independent direction, its atoms are relaxed, and the elastic constants are read from the stresses, in the ground state's own method and magnetic order. The moduli are Hill's means for a dense polycrystal at 0 K. They say how a perfect crystal gives at first, and nothing of when it yields or breaks. Our DFT code, VASP or ABINIT gives the forces and stresses, and our own scripts fit the constants to them. Outside our DFT code they also relax the atoms, and they correct VASP's stress for its cutoff."}, "notes": ["VASP strained the relaxed crystal, in optB86b-vdW."], "values": {"bulk_modulus_in_GPa": 176, "shear_modulus_in_GPa": 70, "Young's_modulus_in_GPa": 186}, "structure": {"cell": {"a": 4.854, "b": 5.83, "c": 5.188, "beta": 91.28}, "sites": [["In", "2e", 0, 0.1774, 0.25], ["Ta", "2f", 0.5, 0.6727, 0.25], ["O", "4g", 0.2413, 0.1193, 0.599], ["O", "4g", 0.2848, 0.3982, 0.0631]], "relaxed_in": "optB86b-vdW", "starting_structure": "a measured one from the Crystallography Open Database"}, "notes_on_the_results": {"notes": ["Elastic constants in GPa (atoms relaxed under strains of about 1%, x along a and y in the plane of a and b): C₁₁ = 250, C₁₂ = 148, C₁₃ = 145, C₂₂ = 246, C₂₃ = 110, C₃₃ = 289, C₄₄ = 74.2, C₅₅ = 89.6, C₆₆ = 70.9, C₁₅ = 4.2, C₂₅ = −6.5, C₃₅ = 19.0, C₄₆ = −9.0.", "A polycrystal, by Hill's mean: bulk modulus 176 GPa, shear modulus 70.1 GPa, Young's modulus 186 GPa, Poisson's ratio 0.32."]}, "run_times": {"this_calculation": ["The learned potential PET-OMat, finite-difference Hessian to precondition DFT's relaxation, 9 runs (12 atoms): 9 to 10 s each on 4 vCPUs (AMD EPYC), summing to 85 s.", "VASP, optB86b-vdW relaxation in a fixed cell for the elastic constants, 9 runs (12 atoms, 120 k-points): from 2.9 min (2 steps) to 8.9 min (3 steps) on 16 vCPUs, summing to 48 min.", "Together these used 13 vCPU-hours."]}}